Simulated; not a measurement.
{"formula": "Ca3Zn4Si4", "space_group": "Immm", "property": "optical response and colour of a metal", "method": {"name": "r²SCAN", "program": "dft", "known_error": "In our tests on 21 metals, its reflectance near 633 nm missed the measured one by 4 percentage points in the median, but by 19 to 28 in copper, TiN and AuAl₂, and in an earlier test by 38 in VN."}, "notes": ["The spectrum is that of independent particles, without local fields or spin–orbit coupling. The free electrons' damping isn't calculated, but taken as 0.1 eV. The transitions between bands are smeared by 0.1 eV, and their lifetimes, which would smooth peaks and dips, are left out.", "A reflectance is a flat surface's at normal incidence, and the colour is that of its mirror reflection in daylight. They and ε are means over polarisations. The film is free-standing and has that mean ε, and the sunlight is AM1.5G. The sphere is far smaller than the wavelength, and a value for a range is a mean over photon energy.", "The lowest plasmon is taken as the first energy at which ε₁ rises through zero with an ε₂ under 2, or under 5 if that zero is sharp. The strongest peak of energy loss can lie far higher. Over 8 eV ε₁ often grazes zero, so the plasmon can be many eV wide, and another zero could have counted. Its energy hasn't been tested against measurement."], "values": {"unscreened_plasma_energy_of_free_electrons_eV": 2.51, "least_unscreened_plasma_energy_over_polarisations_eV": 1.26, "polarisation_of_plasmon_and_onset": "along a", "lowest_plasmon_eV": 14.35, "interband_onset_eV": null, "reflectance_percent": {"450 nm": 56, "550 nm": 55, "633 nm": 52, "650 nm": 52}, "permittivity_at_633_nm": {"ε1": 19, "ε2": 25}, "interband_ε2": {"0.5 eV": 12, "0.75 eV": 14, "1 eV": 13, "1.25 eV": 14, "1.5 eV": 16, "2 eV": 25, "3 eV": 26, "5 eV": 5.8}, "colour_CIELAB": {"L*": 79, "a*": -1, "b*": -2, "C*": 2}, "sunlight_absorbed_by_an_opaque_piece_percent": 48, "daylight_through_a_10_nm_film_percent": 15, "width_of_hyperbolic_range_eV": 0.26, "absorption_of_a_small_sphere_in_water_um2_per_um3": {"400 to 700 nm": 8.7, "700 to 1350 nm": 3.2}, "mean_interband_ε2_from_800_to_2500_nm": 14}, "structure": {"cell": {"a": 4.405, "b": 6.622, "c": 14.076}, "sites": [["Ca", "2a", 0, 0, 0], ["Ca", "4j", 0.5, 0, 0.3744], ["Zn", "8l", 0, 0.3068, 0.3337], ["Si", "4h", 0, 0.1796, 0.5], ["Si", "4i", 0, 0, 0.2188]], "relaxed_in": "r²SCAN", "starting_structure": "a calculated one from the Alexandria database"}, "ground_state": {"method": "r²SCAN", "program": "dft", "energy_above_hull_meV_per_atom": 41, "magnetic_order": "none"}, "notes_on_the_results": {"notes": ["The free electrons' plasma energy is 2.51 eV (3.6 along a, 2.0 along b and 1.3 along c). The plasmon is given for light polarised along a, where the crystal conducts best. That polarisation's ε₁ first rises through zero at 0.76 eV, but with an ε₂ of 25 that is too damped to count as a plasmon. The lowest zero that is sharp, or has little loss, is the plasmon at 14.35 eV.", "Up to 8 eV, the mean ε₂ of the transitions between bands has a local peak of 29 at 2.4 eV. For light polarised along a, the ε₂ of the transitions between bands is already over 1 at 0.3 eV, the lowest energy that is looked at, so no onset is given. A clear window, in which it stays under 1 just above the plasmon, is looked for only where the plasmon lies under 5 eV.", "At 633 nm, by axis, ε is 7.8 + 17i along a, 28 + 23i along b and 20 + 34i along c. Depending on the polarisation, it reflects 46% along a, 53% along b and 57% along c, a contrast of 12 points by the unrounded values.", "The absorption of a small sphere of it in water has no strong, clear peak between 0.5 and 5 eV, but rises to 89 μm² per μm³ by 5 eV. The sphere's plasmon needs ε₁ near −3.5 and a small ε₂.", "From 0.3 eV, the lowest energy that is looked at, to 0.56 eV the crystal is hyperbolic: ε₁ is negative for one polarisation and positive for another, and in both larger in size than ε₂. The loss matters least at 0.40 eV, where ε is −73 + 38i along a, 1.9 + 18i along b and 20 + 9.7i along c. Its upper end is set by the negative ε₁, and just beyond it ε is −19 + 20i along a.", "The remaining notes are on the crystal's structure and ground state.", "Another structure of this formula, one from OQMD in space group Immm too but with its atoms arranged differently, lies 37 meV per atom below the crystal."]}, "run_times": {"this_property": ["r²SCAN single point with independent-particle optics (11 atoms, 320 k-points, 160-point k-mesh for the optics, 123 bands, k·p interpolation between the k-points): 2.1 min on 4 vCPUs (Intel Xeon)."]}}